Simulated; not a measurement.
{"step": "CNH2* → NH2* + C*", "face": "PtSi(011)", "about": "Part of a network of reactions for the thermal atomic layer deposition of PtSi on itself. The slab was cut from the crystal at rev-vdW-DF2's lattice (a = 5.657, b = 3.626, c = 5.967 Å), and is 8.2 Å thick, with its lowest 50% of atoms held and Si outermost. In rev-vdW-DF2 it had the lowest surface energy of 37 endings of 9 low-index faces that aren't polar, each in its smallest cell, at chemical potentials midway between those of the film's equilibria with its two neighbouring solids. In rev-vdW-DF2's tests of this slab with Cl, CO and an adatom, a finer k-mesh than the energies' moved an energy of adsorption by up to 0.02 eV (1.4%), and more held layers by 0.11 eV (9.7%), where the percentages are of those energies' mean size.", "method": "Plane-wave PAW DFT in our DFT code. rev-vdW-DF2 made the structures and vibrations, from starts that learned potentials proposed, and r²SCAN+rVV10, optB88-vdW and RPBE are single points on those structures. optB88-vdW is close kin to rev-vdW-DF2, so their agreement shows little, and RPBE has no dispersion, so it binds large fragments too weakly. A star marks what is adsorbed. Each fragment is alone in its cell on a clean face, where a film that grows is crowded and rough. Energies are electronic, with no zero-point energy unless they say so. The slab is Pt48Si48, with its lowest 48 atoms held, in a cell of 1.58 nm² by 25 Å, with a dipole correction. Its k-mesh is 2×2 shifted for structures and 2×2 shifted for energies, which are extrapolated from a Gaussian smearing of 0.2 eV. Each energy had a search for lower electronic states. rev-vdW-DF2's also tested for a magnet, and the other methods have spin only where it found one. Wavenumbers are with the slab held still, so by the reduced mass the stretch of a bond to one of its atoms is too low, by up to about half where that atom is much the lighter. Reactants and products are each at their lowest found, and apart, from runs that aren't among those timed here. Atoms count as bonded within 1.22 times the sum of their covalent radii plus 0.1 Å, and hollows of different stacking aren't told apart.", "search": "The learned potential PET-MAD began 18 scans and 40 guesses with the bonds half made, and refined the lowest, which it also tried at 24 other places. Another learned potential climbed from 32 copies of the lowest tops. DFT tried 3 of the lowest paths, and a lower one may exist. Moves between sites and conformers are taken to be faster than the step. One calculator jumped between all these structures, which is the likely cause of any warning on its trajectory's energy.", "known_errors": ["Against 15 barriers of small molecules on Ru, Rh, Ir and NiAl, derived from measurements (three are those of functionals that match molecular beams, one of them RPBE), the mean absolute error was 0.41 eV (46% of the mean size) in rev-vdW-DF2, 0.50 (55%) in r²SCAN+rVV10, 0.35 (39%) in optB88-vdW and 0.16 (18%) in RPBE. On average rev-vdW-DF2 put the 7 from the gas 0.56 eV (77%) too low, the 5 splittings on the surface 0.29 eV (31%) too low and the 3 recombinations 0.28 eV (22%) too high. In rev-vdW-DF2, 29 differences between them of over 0.2 eV (0.87 on average) were 58% off, and 86% had the right sign. So rev-vdW-DF2 missed our pass mark (0.2 eV and 25%, with differences under 50% off and 85% right in sign). RPBE met it. Trends between faces are barely tested. No measured case had a halogen, a precursor or a large ligand, or was on Mo or a silicide.", "A random 162 steps were searched again on PET-MAD alone, about three times as hard and from another seed. In rev-vdW-DF2 its top was over 0.1 eV lower (about 14% of a typical barrier) in 24, and that much higher in 11. Only 10 of the lower ones were converged saddles that lead to the products, and those were at most 0.5 eV lower.", "As a test of the program alone, VASP made r²SCAN+rVV10 single points on the same structures for 1099 steps of smaller fragments without spin. Its barriers differed from our DFT code's by a mean 0.004 eV (0.6% of their mean size), and by at most 0.03."], "outcome": "The top is a saddle that was converged on DFT's forces, with a negative curvature along its mode. DFT relaxations from its two sides gave the structures before and after it. Those could stop at 0.05 eV/Å, so either may be a shelf and no true minimum.", "top_above_the_reactants_eV": {"rev-vdW-DF2": 1.69, "r²SCAN+rVV10": 1.8, "optB88-vdW": 1.7, "RPBE": 1.87, "range": "0.18 eV, 10% of their mean size (0.11 eV without RPBE)"}, "reaction_energy_eV": {"rev-vdW-DF2": 0.23, "r²SCAN+rVV10": 0.05, "optB88-vdW": 0.26, "RPBE": 0.21, "range": "0.21 eV, 112% of their mean size (0.21 eV without RPBE)", "signs": "agree"}, "rates": {"about": "By transition-state theory, at kT/h over the highest in free energy of the top and the two sides, with no tunnelling, diffusion or count of equivalent paths. Where two fragments meet, a constant is per site, and is to be multiplied by both coverages. The adsorbate's atoms vibrate harmonically on a rigid slab, with imaginary modes and those under 50 cm⁻¹ raised to that, which understates the entropy of what is loosely bound.", "°C": [200, 300, 400], "forward": {"rev-vdW-DF2_zero_point_change_to_the_top_eV": -0.07, "rev-vdW-DF2_prefactor_over_the_top_at_300_°C_per_s": "2.9e+12", "log10_rate_constant_per_s": {"rev-vdW-DF2": [-4.8, -1.7, 0.4], "r²SCAN+rVV10": [-6.0, -2.8, -0.5], "optB88-vdW": [-5.0, -1.9, 0.3], "RPBE": [-6.7, -3.3, -0.9], "range": [1.9, 1.6, 1.3], "range_without_RPBE": [1.2, 1.1, 0.9]}}, "backward": {"rev-vdW-DF2_zero_point_change_to_the_top_eV": 0.02, "rev-vdW-DF2_prefactor_over_the_top_at_300_°C_per_s": "9.1e+11", "log10_rate_constant_per_s": {"rev-vdW-DF2": [-3.8, -1.1, 0.8], "r²SCAN+rVV10": [-6.9, -3.6, -1.4], "optB88-vdW": [-3.6, -1.0, 0.9], "RPBE": [-5.9, -2.8, -0.7], "range": [3.3, 2.6, 2.3], "range_without_RPBE": [3.3, 2.6, 2.3]}}}, "in_rev-vdW-DF2": {"apart": {"CNH2*": "C to 2 Si", "C*": "C to 2 Pt and 2 Si", "NH2*": "N to 1 Si"}, "along_the_path": {"before": {"eV_against_the_top_on_the_structures_mesh": -0.56, "parting_C1–N2_Å": 1.52, "bonded": "C to 2 Pt and 2 Si; N to 1 Si"}, "top": {"eV_against_the_top_on_the_structures_mesh": 0.0, "parting_C1–N2_Å": 2.14, "bonded": "C to 2 Pt and 1 Si; N to 1 Si"}, "after": {"eV_against_the_top_on_the_structures_mesh": -0.79, "parting_C1–N2_Å": 3.69, "bonded": "C to 2 Pt and 1 Si; N to 1 Si"}}, "at_the_top": {"bonds_to_the_slab_Å": {"C1–Si(s)": [1.86], "C1–Pt(s)": [2.05, 2.1], "N2–Si(s)": [1.8]}, "own_bonds_Å": {"N2–H3": 1.02, "N2–H4": 1.02}, "bader_charge_e": -1.39, "bader_charges_e": {"C1": -0.87, "N2": -1.3, "H3": 0.39, "H4": 0.39}, "work_function_eV": {"clean": 5.07, "with_it": 4.69}, "d_band_centre_of_the_bonded_atoms_when_clean_eV": -3.4, "largest_move_of_a_slab_atom_Å": 1.09, "wavenumbers_cm-1": "351i 165 243 399 521 570 687 738 803 1502 3345 3456", "structure_Å": "C1 0.00 0.00 0.12; N2 1.26 1.09 1.47; H3 1.84 0.44 2.00; H4 0.75 1.73 2.09; Pt(s) -0.40 1.49 -1.23; Pt(s) 1.64 -0.63 -1.02; Si(s) -0.73 -1.56 0.82; Si(s) 1.79 1.68 -0.15"}}, "doubts": ["Some of these results are doubtful; see the notes after them."], "notes_on_the_results": {"doubts": ["CNH2* moves an atom of the slab by 0.92 Å, so it doesn't simply lie on the face as that was cut.", "The top moves an atom of the slab by 1.09 Å, so it doesn't simply lie on the face as that was cut."]}, "run_times": ["a search for a fragment's poses with the learned potential PET-MAD (100 atoms): 154 s on 16 vCPUs (AMD EPYC).", "a search for a step's saddles with the learned potential PET-MAD (100 atoms): 1,446 s on 16 vCPUs (Intel Xeon).", "rev-vdW-DF2 search for a saddle and its ends in our DFT code, with the learned potential PET-MAD choosing the steps (100 atoms): 1,391 s on 16 vCPUs (Intel Xeon).", "rev-vdW-DF2 relaxation of a slab in our DFT code (96 atoms): 43 s on 16 vCPUs (AMD EPYC).", "rev-vdW-DF2 single point on a slab in our DFT code, with a search for lower electronic states, 3 runs (96 to 100 atoms): 25 to 364 s each on 16 vCPUs (AMD EPYC, Intel Xeon).", "r²SCAN+rVV10 single point on a slab in our DFT code, with a search for lower electronic states, 2 runs (96 to 100 atoms): 137 to 254 s each on 16 vCPUs (AMD EPYC, Intel Xeon).", "optB88-vdW single point on a slab in our DFT code, with a search for lower electronic states, 2 runs (96 to 100 atoms): 42 s each on 16 vCPUs (AMD EPYC).", "RPBE single point on a slab in our DFT code, with a search for lower electronic states, 2 runs (96 to 100 atoms): 25 to 26 s each on 16 vCPUs (AMD EPYC).", "searches for saddles and their ends with a learned potential, and not DFT (100 atoms): 19 s on one shared H100.", "rev-vdW-DF2 force constants of an adsorbate by finite differences in our DFT code (100 atoms): 1,047 s on 16 vCPUs (AMD EPYC)."]}